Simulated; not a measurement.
{"formula": "Ca2La3Sn4", "space_group": "P2_1/c", "property": "electric field gradients and quadrupole couplings", "method": {"name": "r²SCAN", "program": "dft", "known_error": "In our tests on 74 crystals, none a known magnet or with a U, 83 quadrupole couplings lay typically 10% from the measured ones, but small ones can be far off, and in four salts with nearly degenerate d orbitals Fe's Mössbauer splittings were mostly 1.6 to 3 times too large."}, "notes": ["The gradients are for atoms at rest. Vzz is the tensor's principal value of largest size. A coupling is the size of eQVzz/h, for the isotope's tabulated quadrupole moment Q (Stone, IAEA, INDC(NDS)-0833, 2021). A site's number counts its element's sites in the structure's order.", "Spin–orbit coupling is left out, which can move the gradients at and beside Sn. In our tests it moved some heavy elements' by next to nothing, and Bi's in Bi₂Se₃ by over half.", "The gradients are those of the magnetic state, whose order, uneven filling of the orbitals or slight distortion can give a site a gradient or an asymmetry that the structure's symmetry forbids. Where it makes a site's atoms differ, the largest is given. An NQR line leaves out the hyperfine field of that order, which would split it.", "The remaining notes are on the crystal's structure and ground state.", "r²SCAN can give a metal moments that are too large, or that the real one lacks, and can choose the wrong order."], "caution": "Some of these results are doubtful; see the notes after them.", "structure": {"cell": {"a": 8.625, "b": 8.768, "c": 8.284, "beta": 105.74}, "sites": [["Ca", "4e", 0.3029, 0.1915, 0.4185], ["La", "2a", 0, 0, 0], ["La", "4e", 0.2586, 0.6707, 0.2467], ["Sn", "4e", 0.0076, 0.1263, 0.6247], ["Sn", "4e", 0.4124, 0.529, 0.6337]], "relaxed_in": "r²SCAN", "starting_structure": "a guess, made by putting other elements into a known structure and scaling its cell"}, "values": {"sites": {"Ca": {"Vzz_1e21_V_per_m2": 1.34, "asymmetry": 0.97, "isotope": "43Ca", "quadrupole_coupling_size_MHz": 1.32, "highest_NQR_line_MHz": 0.255}, "La1": {"Vzz_1e21_V_per_m2": -4.38, "asymmetry": 0.11, "Vzz_axis": "at 21° to its shortest bond (to Sn)", "isotope": "139La", "quadrupole_coupling_size_MHz": 21.8, "highest_NQR_line_MHz": 4.67}, "La2": {"Vzz_1e21_V_per_m2": -6.1, "asymmetry": 0.77, "Vzz_axis": "at 58° to its shortest bond (to Sn)", "isotope": "139La", "quadrupole_coupling_size_MHz": 30.4, "highest_NQR_line_MHz": 6.1}, "Sn1": {"Vzz_1e21_V_per_m2": 18.1, "asymmetry": 0.82}, "Sn2": {"Vzz_1e21_V_per_m2": 19.9, "asymmetry": 0.53}}}, "ground_state": {"method": "r²SCAN", "program": "dft", "energy_above_hull_meV_per_atom": 94, "magnetic_order": "ferromagnetic", "kind_of_order_is_decided_in_this_method": false}, "notes_on_the_results": {"notes": ["At Ca, Sn1 and Sn2, a coarser mesh of k-points may change the gradient by up to a quarter, or by 0.04 × 10²¹ V/m² where it is small.", "Where the asymmetry is near 1, Vzz's sign and axis say little.", "The remaining notes are on the crystal's structure and ground state.", "The magnetic order is undecided, since a rougher run with opposed spins, which are slight within the atomic spheres, ended near or below parallel spins and wasn't followed up."]}, "run_times": {"this_property": ["r²SCAN single point with electric field gradients, 2 runs (18 atoms, spin-polarised): 2.8 min (144 k-points) and 3.7 min (336 k-points) on 16 vCPUs."]}}